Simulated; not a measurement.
{"formula": "CdSe", "space_group": "P6_3mc", "property": "point defect", "of": {"defect": "Se on Cd's site"}, "method": {"name": "r²SCAN+rVV10 supercell at one k-point, searched from several starting structures in PBEsol, corrected for its size, and set against HSE06's band edges, with the energies of the states that are stable or nearly so from a larger supercell of 96 atoms", "program": "VASP 6.6.1, with our DFT code for the band edges and the permittivity, and pydefect 0.10.1 for the correction", "known_error": "This sort of defect wasn't checked systematically, but donors' levels deeper than 0.1 eV were 0.4 eV from measured ones on average, and anion vacancies' 0.6 eV; formation energies were 0.5 eV off for Schottky and Frenkel pairs, nearly all in halides, and a like calculation of neutral oxygen vacancies was 0.8 eV off; those tests had no larger supercell."}, "notes": ["Charges from +4 to −2 were calculated, in a supercell of 48 atoms whose images lie 11.1 Å apart. There, at one mean-value k-point, away from Γ, VASP relaxed 31 defect structures with PBEsol, and then, with r²SCAN+rVV10, the best at each charge that the defect held. A relaxation stops, often at its first step in the second functional, once it is predicted to gain under 4 meV more in the first or 8 meV in the second, and that gain is counted. One that runs out of steps may have up to 50 meV left. The size correction (after Kumagai and Oba) uses a static permittivity of 9.4 to 9.9 by axis."], "caution": "Some of these results are doubtful; see the notes after them.", "values": {"host_band_gap_eV": 1.58, "stable_charges": [2, 1, 0, -2], "further_charges_may_be_stable": true, "transition_levels": [{"charges": "+2/+1", "above_valence_band_eV": 0.15, "below_conduction_band_eV": 1.43}, {"charges": "+1/0", "above_valence_band_eV": 0.45, "below_conduction_band_eV": 1.14}, {"charges": "0/-2", "above_valence_band_eV": 1.56, "below_conduction_band_eV": 0.02}], "formation_energy_with_fermi_level_at_valence_band_top_eV": {"+2": 0.88, "+1": 1.03, "0": 1.47, "-1": 3.12, "-2": 4.6}, "formation_energy_with_fermi_level_in_mid_gap_eV": 1.47, "growth_for_these_energies": {"favours_the_defect": "most", "chemical_potentials_from_elements_at_0_K_eV": {"Se": 0.0, "Cd": -1.45}, "in_equilibrium_with": ["elemental Se"]}, "opposite_growth": {"chemical_potentials_from_elements_at_0_K_eV": {"Se": -1.45, "Cd": 0.0}, "in_equilibrium_with": ["elemental Cd"], "adds_to_formation_energy_eV": 2.9}, "unpaired_electrons": {"+2": 0, "+1": 1, "0": 0, "-2": 0}, "capture_of_a_carrier": {"charge_before": 1, "captures": "electron", "zero_phonon_line_eV": 1.14, "relaxation_energy_eV": 0.51, "mean_phonon_energy_meV": 19, "huang_rhys_factor": 27.2, "classical_barrier_to_nonradiative_capture_eV": 0.2, "emission_peak_if_radiative_eV": 0.63, "emission_width_at_300_K_eV": 0.39}}, "structure": {"cell": {"a": 4.317, "c": 7.042}, "sites": [["Cd", "2b", "1/3", "2/3", 0], ["Se", "2b", "1/3", "2/3", 0.3757]], "relaxed_in": "r²SCAN+rVV10", "starting_structure": "a measured one from the Crystallography Open Database"}, "ground_state": {"method": "r²SCAN+rVV10", "program": "our DFT code", "energy_above_hull_meV_per_atom": 0, "magnetic_order": "none"}, "notes_on_the_results": {"notes": ["Aligned by the mean electrostatic potential, HSE06's valence-band top lies 0.27 eV below r²SCAN+rVV10's, and its conduction-band bottom 0.24 eV above r²SCAN+rVV10's, whose gap is 1.07 eV with the supercell's settings. Unless it is said below, a deep level stays put while those edges move, so its depth changes by that edge's shift.", "With r²SCAN+rVV10, VASP also relaxed the states that are stable or nearly so in a larger supercell, of 96 atoms whose images lie 14.1 Å apart, and corrected them likewise. That changed their energies by +0.02 eV at +2, +0.02 eV at +1, +0.01 eV at 0, +0.02 eV at −1 and +0.04 eV at −2. The results include those changes, while the structures, the relaxation that follows a capture and any other state's energy are the first cell's. Counting from the valence-band top, the first cell alone gave (+2/+1) at 0.14 eV; (+1/0) at 0.46 eV; (0/−2) at 1.55 eV.", "The level (0/−2) takes more than one electron at once, but there the charge −1 lies 0.09 eV higher, so near that a negative U isn't shown.", "At a charge of +2, it has 4 Se at 2.57 to 2.62 Å, where Cd had 4 Se at 2.64 Å. At a charge of +1, with one unpaired electron and 78% of the atoms' spin on two Se, it has 4 Se at 2.56 to 3.09 Å, where Cd had 4 Se at 2.64 Å, and lies 0.5 Å off the site. At a charge of 0, it has 3 Se at 2.57 Å, where Cd had 4 Se at 2.64 Å, and lies 0.9 Å off the site. At a charge of −2, it has 2 Se at 2.52 to 2.94 Å and 2 Cd at 2.74 to 2.77 Å, where Cd had 4 Se at 2.64 Å, and lies 1.9 Å off the site, and one Se atom has moved 1.3 Å away from the defect's site.", "At a charge of +1 the defect can capture an electron from the conduction-band bottom, which frees 1.14 eV. The atoms then move, by 4.3 amu^½ Å in mass-weighted distance, and give 0.51 eV to phonons, so the emission peaks at 0.63 eV. Of that relaxation, 0.09 eV is the correction for the cell's size, mostly for the ions' polarisation beyond it. The motion and its forces are only those within the cell. By the forces that set off that motion, the phonons' mean energy is 19 meV, and so the Huang–Rhys factor is 27. That makes the band 0.23 eV wide at half its height in the cold, and 0.39 eV at 300 K. The two states' parabolas cross 0.20 eV up, which is the classical barrier to capture without light. Any error in HSE06's gap passes into these energies. Stiff modes rule the phonons' mean energy, so the Huang–Rhys factor is a lower bound. In our tests in GaN, this method's emission peaks were 0.15 to 0.9 eV too low.", "That near the valence-band top, and at so high a charge, (+2/+1) may not lie in the gap at all, given the error of the correction for the cell's size. That near the conduction-band bottom, and at so high a charge, (0/−2) may not lie in the gap at all, given the error of the correction for the cell's size.", "The level (+2/+1) lies inside r²SCAN's own valence band, and would leave the gap if it moved with that edge to HSE06's. The level (0/−2) lies inside r²SCAN's own conduction band, and would leave the gap if it moved with that edge to HSE06's. Places off the site weren't searched at a charge of +4, and so small an ion may lie lower at one. Only the nearest neighbours are listed, so longer bonds may be left out.", "The remaining notes are on the crystal's structure and ground state.", "At its size, the gap in r²SCAN+rVV10 is typically 20 to 40% too narrow, by our tests, and can be under half the real one."]}, "run_times": {"this_property": ["Our DFT code, r²SCAN single point, 2 runs (4 atoms): 6 s (108 k-points) and 7 s (486 k-points) on 4 vCPUs (AMD EPYC).", "Our DFT code, r²SCAN single point with band energies, 3 runs (4 atoms): from 5 s (108 k-points, bands at 3 k-points) to 8 s (108 k-points, bands at 64 k-points) on 4 vCPUs (AMD EPYC), summing to 20 s.", "Our DFT code, HSE06 single point (4 atoms, 196 k-points): 13 s on 16 vCPUs (AMD EPYC).", "Our DFT code, r²SCAN DFPT Γ-point phonons, permittivity and Born charges with their ground state (4 atoms, 245 k-points, 700-point k-mesh for the density and further k-points of its own for the field's response): 83 s on 4 vCPUs (AMD EPYC).", "pydefect, finite-size charge corrections, 33 runs: 2 to 3 s each on 4 vCPUs (AMD EPYC), summing to 86 s.", "Its runs, timed or not, include those on the perfect crystal, and any on an element, but not those behind its hull of competing phases."]}}